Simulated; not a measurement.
{"formula": "Y2(CN2)3", "space_group": "C2/m", "property": "point defect", "of": {"defect": "S on N's site", "site": ["N", "4i", 0.0118, 0, 0.2354]}, "method": {"name": "HSE06 supercell at one k-point, with the atoms held where r²SCAN left them after a search in PBEsol, and corrected for its size", "program": "VASP 6.6.1, with our DFT code for the band gap and the permittivities, and pydefect 0.10.1 for the correction", "known_error": "Twenty donors' levels were 0.13 eV from measured ones on average, but the eight deeper than 0.1 eV were 0.3 off and the worst 1.2."}, "notes": ["Only the nearest neighbours are listed, so longer bonds may be left out.", "The remaining notes are on the crystal's structure and ground state.", "The gap in r²SCAN is typically 20 to 30% too narrow, by our tests."], "caution": "Some of these results are doubtful; see the notes after them.", "values": {"host_band_gap_eV": 3.57, "stable_charges": [1, -1], "transition_levels": [{"charges": "+1/-1", "above_valence_band_eV": 2.5, "below_conduction_band_eV": 1.07}]}, "structure": {"cell": {"a": 14.299, "b": 3.779, "c": 5.22, "beta": 95.95}, "sites": [["Y", "4i", 0.1342, 0, 0.5704], ["C", "2a", 0, 0, 0], ["C", "4i", 0.3284, 0, 0.9057], ["N", "4i", 0.0118, 0, 0.2354], ["N", "4i", 0.31, 0, 0.6682], ["N", "4i", 0.3434, 0, 0.1377]], "relaxed_in": "r²SCAN", "starting_structure": "a calculated one from the Materials Cloud three-dimensional crystals database, as copied in the data set Massive Atomic Diversity"}, "ground_state": {"method": "r²SCAN", "program": "our DFT code", "energy_above_hull_meV_per_atom": 0, "magnetic_order": "none"}, "notes_on_the_results": {"notes": ["Charges from +1 to −1 were calculated, in a supercell of 66 atoms whose images lie 10.1 Å apart. There, at one mean-value k-point, away from Γ, VASP relaxed ten defect structures with PBEsol, and then, with r²SCAN, the best at each charge that the defect held. A relaxation stops, often at its first step in the second functional, once it is predicted to gain under 4 meV more in the first or 8 meV in the second, and that gain is counted. One that runs out of steps may have up to 50 meV left. The size correction (after Kumagai and Oba) uses a static permittivity of 7.9 to 15.9 by axis. Of three sites it is on the one that is lowest at a charge of +1, by 0.33 and 0.42 eV in PBEsol. Its other charges were started only there, and on another site its levels may differ.", "VASP then ran HSE06 on three of the defect's structures and on the perfect cell, with the atoms held. Those are the states that were stable in r²SCAN or might become so, and the hybrid hasn't tested any other charge. The valence-band top is the perfect cell's highest level, moved by r²SCAN's step from its k-point to the true top, and the gap of 3.6 eV is HSE06's by our DFT code.", "As the Fermi level rises through the gap, the defect's charge goes from +1 to −1. (+1/−1) lies 2.50 eV above the valence-band top and 1.07 eV below the conduction-band bottom. It takes more than one electron at once (negative U), and there the charge 0 lies 0.41 eV higher.", "Counting from the valence-band top, the study from r²SCAN's energies, in the same gap, has (+1/−1) at 2.36 eV.", "At a charge of +1, it has 1 C at 1.58 Å, where N had 1 C at 1.22 Å. At a charge of −1, it has 4 Y at 2.61 to 2.77 Å, 6 N at 2.83 to 3.17 Å and 2 C at 2.95 to 3.07 Å, where N had 2 C at 1.22 to 3.11 Å, 2 Y at 2.34 to 2.41 Å and 1 N at 2.82 Å, and lies 1.9 Å off the site.", "At a charge of +1, HSE06 leaves a force of 0.8 eV/Å, net of any in the perfect cell, on an atom, so that state might gain up to some tenths of an eV by relaxing.", "HSE06 often makes so wide a gap too narrow, by a few tenths of an eV or, in the widest, by over 2 eV, so levels may lie further from one edge or both than is given, and one just inside the true gap may be missed."]}, "run_times": {"this_property": ["Our DFT code, r²SCAN single point (11 atoms, 72 k-points): 6 s on 4 vCPUs (Intel Xeon).", "Our DFT code, HSE06 single point with band energies (11 atoms, 72 k-points, bands at 3 k-points): 37 s on 16 vCPUs (AMD EPYC).", "Our DFT code, r²SCAN single point with band energies (11 atoms, 162 k-points, bands at 4 k-points): 8 s on 4 vCPUs (AMD EPYC).", "Our DFT code, r²SCAN DFPT Γ-point phonons, permittivity and Born charges with their ground state (11 atoms, 135 k-points, further k-points of its own for the field's response): 19 s on 16 vCPUs (AMD EPYC).", "pydefect, finite-size charge corrections, 12 runs: 2 to 3 s each on 4 vCPUs, summing to 26 s.", "Its runs, timed or not, include those on the perfect crystal, and the semilocal search for the defect's structures."]}}